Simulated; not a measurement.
{"formula": "Pb4Zr3TiO12", "space_group": "Cm", "property": "elastic stiffness", "method": {"name": "r²SCAN, from the stresses under strains of about 1% with the atoms relaxed, at 0 K", "program": "dft", "known_error": "In our tests of r²SCAN on semiconductors and insulators without moments, the bulk modulus was typically 6% from the measured one (167 crystals), and the shear modulus 4%, mostly too high (57)."}, "notes": ["The constants are the independent ones, in Voigt's notation, with x along a and y in the plane of a and b.", "The first three moduli are a polycrystal's, as Hill's means of Reuss's and Voigt's bounds, and they give the sound speeds and the Debye temperature. The hydrostatic bulk modulus is a single crystal's, in the limit of zero pressure. The minimum conductivity is Cahill's estimate of what vibrations alone would carry in the same solid fully disordered, at high temperature, and isn't the crystal's.", "An elastically stable crystal can still have unstable vibrations.", "The values leave out spin–orbit coupling.", "The remaining notes are on the crystal's structure and ground state.", "In a wide-gap oxide of Ti, V, Nb, Ta, Mo or W, the gap in r²SCAN is typically 0 to 15% below the measured edge of absorption, by our tests.", "With spin–orbit coupling a gap in r²SCAN is usually too narrow, so it needn't be nearer the real one than the gap without."], "values": {"bulk_modulus_GPa": 124, "shear_modulus_GPa": 48.5, "young_modulus_GPa": 129, "poisson_ratio": 0.33, "elastically_stable": true, "elastic_constants_GPa": {"C11": 183, "C12": 72.2, "C13": 106, "C22": 237, "C23": 99.8, "C33": 160, "C44": 60.3, "C55": 68.6, "C66": 36.3, "C15": 8.0, "C25": 10.6, "C35": 21.2, "C46": 15.5}, "density_g_per_cm3": 7.82, "hydrostatic_bulk_modulus_GPa": 122, "bulk_modulus_bounds_GPa": [122, 126], "shear_modulus_bounds_GPa": [43.8, 53.1], "universal_anisotropy_index": 1.1, "bulk_over_shear_modulus": 2.56, "young_moduli_along_x_y_z_GPa": [112, 174, 79.4], "linear_compressibilities_along_x_y_z_per_TPa": [2.8, 2.04, 3.33], "longitudinal_sound_speed_km_per_s": 4.92, "transverse_sound_speed_km_per_s": 2.49, "mean_sound_speed_km_per_s": 2.79, "debye_temperature_K": 343, "minimum_lattice_thermal_conductivity_W_per_m_K": 0.94}, "structure": {"cell": {"a": 11.717, "b": 11.62, "c": 4.187, "beta": 91.04}, "sites": [["Pb", "2a", 0, 0, 0], ["Pb", "2a", 0.4882, 0, 0.0007], ["Pb", "4b", 0.2388, 0.2431, 0.9941], ["Zr", "2a", 0.7169, 0, 0.5518], ["Zr", "4b", 0.4684, 0.2524, 0.5506], ["Ti", "2a", 0.2217, 0, 0.5313], ["O", "2a", 0.2031, 0, 0.1003], ["O", "2a", 0.697, 0, 0.0725], ["O", "4b", 0.0772, 0.3811, 0.5991], ["O", "4b", 0.085, 0.1171, 0.6028], ["O", "4b", 0.324, 0.1224, 0.5955], ["O", "4b", 0.3277, 0.3656, 0.5997], ["O", "4b", 0.4475, 0.2468, 0.0699]], "relaxed_in": "r²SCAN", "starting_structure": "a calculated one from the Open Quantum Materials Database"}, "ground_state": {"method": "r²SCAN", "program": "dft", "energy_above_hull_meV_per_atom": 34, "magnetic_order": "none"}, "run_times": {"this_property": ["r²SCAN relaxation in a fixed cell for the elastic constants, 9 runs (20 atoms, 64 k-points): from 12 s (1 step) to 54 s (7 steps) on 16 vCPUs (AMD EPYC), summing to 5.5 min."]}}